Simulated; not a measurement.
{"property": "formation energy and charge levels of a defect in a 2D semiconductor or insulator", "host": "monolayer h-BN (honeycomb)", "formula": "BN", "defect": "Ge on a site of B", "symbol": "Ge_B", "series": ["Atoms on a site of B, in monolayer h-BN, with what is put in changing", "Monolayers with Ge on the site of a cation, with the host changing"], "method": "Plane-wave PAW DFT in our DFT code, on a free-standing monolayer that repeats only in its plane, with no symmetry and no vibrations. r²SCAN+rVV10 made 54 rough relaxations in a cell of 50 sites at one k-point, from different sites, remade bonds, random moves and net spins, and from the lowest neutral shapes among 120 relaxations in the learned potential PET-MAD and in another. r²SCAN+rVV10 relaxed the lowest few at each charge in the main cell of 162 sites at Γ, and HSE06, which has no dispersion here, relaxed the lowest few of those, and each charge's shape at the next. r²SCAN+rVV10 also tried HSE06's lowest. rev-vdW-DF2 relaxed only r²SCAN+rVV10's lowest, or failing that HSE06's. Each of these three functionals has its own lattice, which is held. Forces were brought under 0.025 eV/Å. The charges from −2 to +2 were tried. The screened hybrid is a single point on HSE06's structure. It is r²SCAN with a share of exact exchange that follows the sheet's calculated screening, from 18% at short range to 100% at long range. Spin–orbit coupling is only in the values that name it, which are single points with any moment along the normal. Each listed charge's lowest state in the main cell was tested by our DFT code's search for lower electronic states. A charged cell is corrected to a lone defect by our own form of the dielectric-slab correction (after Komsa and others, Phys. Rev. X 4, 031044), with r²SCAN+rVV10's static polarisabilities and the far atoms' potentials.", "lab_check_and_known_error": "This kind missed its lab check for levels, sites and ionisation energies, and passed it for the type of doping. The levels were measured by tunnelling in Mo and W dichalcogenides on substrates, while these sheets are free, and are themselves uncertain by 0.1 to 0.35 eV. With spin–orbit shifts added, HSE06's one-electron levels missed 21 measured depths by 0.30 eV on average (14% of the gap, against a mark of 10%), mostly by being shallower, and ordered 87% of clearly different pairs rightly. Its charge transition levels missed 12 by 0.29 eV (15%), the screened hybrid's by 0.27 (14%), and both ordered only 55% rightly. HSE06 had the measured type of doping in 24 of 26 cases, and the site, shape or spin in 10 of 14, some of them measured on thicker crystals, and two hosts' ionisation energies missed by 3% on average. Before doubtful measurements were set aside those were 25 of 29, 10 of 15 and, for three hosts, 6%. No formation energy was checked against a measurement. In r²SCAN+rVV10, and mostly in Mo and W dichalcogenides, a cell about twice as large moved formation energies and levels by 0.02 eV on average (under 1% of the mean energy or gap), though a shallow carrier's can move by 0.2. In that functional VASP repeated 49 formation energies to 0.02 eV on average (0.7% of their mean size), and 99 levels to under 0.01 eV (0.3% of the gap). In 59 cases from across this kind, a search with three times the starts found an HSE06 state that was over 0.1 eV lower (4% of a typical gap) at 10 of 195 charges, by up to 0.85 eV, though at none in a Mo or W dichalcogenide.", "definitions": "A defect counts as named while its guests stay near their sites and no other atom leaves its own by most of a bond. Other defects of the same atoms, such as swaps, weren't searched in full. Charge transition levels are thermodynamic, between the lowest shapes and spins found at each charge, and include the weakly screened energy of charging a sheet in vacuum. Of the band gaps, only the screened hybrid's and G₀W₀'s have that energy too, so a level just beyond another method's edge (a negative depth) can be inside a free sheet's gap. The screened hybrid's depths can be a few tenths of an eV too large, as its gap is mostly wider than G₀W₀'s and lacks spin–orbit coupling. A substrate or a dielectric would narrow the gap, and make donors and acceptors shallower. A carrier spreads over the cell if its mean weight on the outer half of the atoms is over 60% of that on all. A charge that is only such a carrier isn't counted, and a method that doesn't hold a charge has no value for its levels. A defect that is positive at mid-gap acts as a donor, and one that is negative as an acceptor, while a neutral one may still be a deep trap. There two charges are given where a level lies within 0.1 eV, and a neutral defect's spread carrier counts as given up. The screening length is 2π times the in-plane polarisability. One-electron levels are Kohn–Sham eigenvalues above that method's valence band, aligned by the far atoms with no charge correction. They're among the ten bands on either side of the last filled one, less those that spread over the cell. Without spin or spin–orbit coupling each holds two electrons. HSE06's solid reservoirs have r²SCAN+rVV10's cells, which are scaled to its own minimum unless they hold layers, chains or molecules. In a limit that is rich in one of the host's elements, the monolayer sets the other's, and no further compound is considered. A method in which the monolayer is unstable against its elements has no such limits. Heights count from the bent sheet, and nearest atoms are in Å from the defect's middle, with z along the normal. Moments are Hirshfeld's. A small v is a vacancy.", "notes": ["The bottom of this sheet's conduction band is a weakly bound state near the vacuum level, so depths from it are less sure.", "Ge_B(+1) bends or strains the whole cell, so its energy depends on the cell's size.", "Ge_B(-1) bends or strains the whole cell, so its energy depends on the cell's size.", "At the charge +2, r²SCAN+rVV10 didn't hold a further hole at the defect.", "At the charge -2, r²SCAN+rVV10 didn't hold a further electron at the defect."], "host_values": {"lattice_constants_Å": {"HSE06": [2.495], "r²SCAN+rVV10": [2.499], "rev-vdW-DF2": [2.509]}, "bonds_in_HSE06_Å": {"B–N": [1.44]}, "band_gap_eV": {"HSE06": 5.67, "screened hybrid": 7.72, "r²SCAN+rVV10": 5.21, "rev-vdW-DF2": 4.36, "r²SCAN+rVV10 with spin–orbit coupling": 5.21, "G₀W₀ from r²SCAN, on HSE06's structure": 7.34}, "valence_band_from_the_vacuum_eV": {"HSE06": -6.57, "screened hybrid": -7.85, "r²SCAN+rVV10": -6.04, "rev-vdW-DF2": -5.97, "r²SCAN+rVV10 with spin–orbit coupling": -6.04}, "static_screening_length_in_r²SCAN+rVV10_Å": 8.6, "formation_energy_eV_per_formula_unit": {"HSE06": -2.67, "r²SCAN+rVV10": -2.69, "rev-vdW-DF2": -2.55}}, "formation_energy_when_neutral_eV": {"caution": "Some of these results are doubtful; see the notes after them.", "from diamond-structure Ge and α-B": {"HSE06": 4.87, "r²SCAN+rVV10": 4.77, "rev-vdW-DF2": 4.71}, "on the two limits": "They are lower bounds, since a guest's own compounds with the host's elements may form first, which can raise them by several eV.", "B-rich, with Ge from diamond-structure Ge": {"HSE06": 4.87, "r²SCAN+rVV10": 4.77, "rev-vdW-DF2": 4.71}, "N-rich, with Ge from diamond-structure Ge": {"HSE06": 2.2, "r²SCAN+rVV10": 2.08, "rev-vdW-DF2": 2.16}, "notes_on_the_results": {"caution": ["The defect bends or strains the whole cell, so its energies depend on the cell's size, and a substrate would change them."]}}, "charge_with_the_Fermi_level_at_mid_gap": {"HSE06": "0", "screened hybrid": "0", "r²SCAN+rVV10": "0", "rev-vdW-DF2": "0"}, "charges_stable_within_the_gap": {"HSE06": [1, 0, -1], "screened hybrid": [1, 0, -1]}, "charge_transition_levels": [{"transition": "(+1/0)", "from_the_vacuum_eV": {"HSE06": -5.7, "screened hybrid": -5.83, "r²SCAN+rVV10": -5.77, "rev-vdW-DF2": -5.89, "r²SCAN+rVV10 with spin–orbit coupling": -5.77}, "above_the_valence_band_eV": {"HSE06": 0.87, "screened hybrid": 2.02, "r²SCAN+rVV10": 0.27, "rev-vdW-DF2": 0.08, "r²SCAN+rVV10 with spin–orbit coupling": 0.27}, "below_the_conduction_band_eV": {"HSE06": 4.8, "screened hybrid": 5.7, "r²SCAN+rVV10": 4.94, "rev-vdW-DF2": 4.28, "r²SCAN+rVV10 with spin–orbit coupling": 4.94}}, {"transition": "(0/-1)", "from_the_vacuum_eV": {"HSE06": -3.25, "screened hybrid": -3.23, "r²SCAN+rVV10": -3.28, "rev-vdW-DF2": -3.64, "r²SCAN+rVV10 with spin–orbit coupling": -3.28}, "above_the_valence_band_eV": {"HSE06": 3.32, "screened hybrid": 4.62, "r²SCAN+rVV10": 2.76, "rev-vdW-DF2": 2.33, "r²SCAN+rVV10 with spin–orbit coupling": 2.76}, "below_the_conduction_band_eV": {"HSE06": 2.35, "screened hybrid": 3.11, "r²SCAN+rVV10": 2.44, "rev-vdW-DF2": 2.03, "r²SCAN+rVV10 with spin–orbit coupling": 2.44}}], "agreement_of_the_methods": "HSE06, r²SCAN+rVV10 and rev-vdW-DF2 agree on the sign of the formation energy from the elements, and span 0.16 eV, or 3% of the largest. HSE06, screened hybrid, r²SCAN+rVV10 and rev-vdW-DF2 agree on its charge at mid-gap. From the vacuum, the 4 functionals' (+1/0) levels span 0.19 eV, or 3% of HSE06's gap. From the vacuum, the 4 functionals' (0/-1) levels span 0.41 eV, or 7% of HSE06's gap.", "states": [{"charge": 1, "method": "HSE06", "net_spin_μB": 0, "structure": "One Ge lies 0.41 Å along the normal from a site of B, with 3 N at 1.71 Å. The sheet bends by 0.9 Å across the cell.", "Bader_charges_e": ["Ge +2.11"], "one_electron_levels_in_the_gap_eV": {"HSE06": ["3.31: empty, 53% on Ge, 36% on N, 11% on B", "5.14: empty, 47% on N, 33% on B, 20% on Ge", "5.38: empty, 75% on B, 25% on N", "5.54 (×2): empty, 70% on B, 28% on N"], "r²SCAN+rVV10 with spin–orbit coupling": ["2.37 (×2): empty", "4.56 (×2): empty", "4.64 (×2): empty", "4.80 (×4): empty", "5.11 (×2): empty", "5.15 (×4): empty"]}, "charge_correction_eV": 0.92, "nearest_atoms": ["Ge 0.00 0.00 1.30", "N 0.00 1.70 1.11", "N 1.47 -0.85 1.11", "N -1.47 -0.85 1.11", "B -1.30 2.27 0.81", "B 1.31 -2.26 0.81", "B 2.62 0.00 0.81", "B 1.31 2.27 0.81", "B -2.62 0.00 0.80", "B -1.31 -2.26 0.80", "N 2.51 1.45 0.76", "N -2.51 1.45 0.75", "N 0.00 -2.90 0.75"]}, {"charge": 0, "method": "HSE06", "net_spin_μB": 1, "structure": "One Ge lies 0.99 Å along the normal from a site of B, with 3 N at 1.81 Å. The sheet bends by 0.9 Å across the cell.", "largest_moments_μB": ["Ge 0.62", "N 0.09", "N 0.09", "N 0.09"], "Bader_charges_e": ["Ge +1.63"], "one_electron_levels_in_the_gap_eV": {"HSE06": ["0.83: up, filled, 47% on Ge, 44% on N, 9% on B", "3.13: down, empty, 59% on Ge, 31% on N, 10% on B"], "r²SCAN+rVV10 with spin–orbit coupling": ["0.70: filled", "2.34: empty"]}, "nearest_atoms": ["Ge 0.00 0.00 1.79", "N 0.00 1.63 1.02", "N 1.41 -0.82 1.02", "N -1.41 -0.82 1.02", "B -1.27 2.22 0.71", "B 1.29 -2.21 0.71", "B 2.56 -0.02 0.71", "B 1.27 2.22 0.71", "B -2.56 -0.02 0.71", "B -1.29 -2.21 0.71", "N 2.51 1.45 0.68", "N -2.51 1.45 0.68", "N 0.00 -2.89 0.68"]}, {"charge": -1, "method": "HSE06", "net_spin_μB": 0, "structure": "One Ge lies 1.30 Å along the normal from a site of B, with 3 N at 1.92 Å. The sheet bends by 0.9 Å across the cell.", "Bader_charges_e": ["Ge +1.14"], "one_electron_levels_in_the_gap_eV": {"HSE06": ["0.15: filled, 79% on N, 11% on B, 11% on Ge", "0.81 (×2): filled, 82% on N, 17% on B", "2.33: filled, 55% on Ge, 35% on N, 10% on B"], "r²SCAN+rVV10 with spin–orbit coupling": ["0.09 (×4): filled", "0.17 (×2): filled", "0.87 (×4): filled", "2.13 (×2): filled"]}, "charge_correction_eV": 0.95, "nearest_atoms": ["Ge 0.00 0.00 2.10", "N 1.38 -0.80 1.01", "N -1.38 -0.80 1.02", "N 0.00 1.60 1.03", "B 1.28 -2.16 0.69", "B 2.51 -0.02 0.69", "B -1.28 -2.16 0.70", "B 1.23 2.19 0.71", "B -1.24 2.20 0.72", "B -2.52 -0.02 0.72", "N 2.50 1.45 0.67", "N 0.00 -2.89 0.67", "N -2.51 1.45 0.70"]}], "run_times": ["r²SCAN+rVV10 single point in our DFT code (50 atoms): 9 s on 4 vCPUs (AMD EPYC).", "r²SCAN+rVV10 rough relaxations of the search, up to eight in turn, in our DFT code, 14 runs (50 atoms): 18 to 1,836 s each on 4 vCPUs (AMD EPYC, Intel Xeon).", "relaxations with a learned potential, and not DFT (50 atoms): 6 s on one shared H100.", "relaxations with the learned potential PET-MAD, and not DFT (50 atoms): 87 s on 16 vCPUs (AMD EPYC).", "r²SCAN+rVV10 single point in our DFT code, 5 runs (162 atoms): 28 to 55 s each on 16 vCPUs (AMD EPYC).", "r²SCAN+rVV10 relaxation in our DFT code, 5 runs (162 atoms): 90 to 2,672 s each on 16 vCPUs (AMD EPYC, Intel Xeon).", "HSE06 single point in our DFT code (162 atoms): 16 s on one H200.", "HSE06 relaxation in our DFT code, 3 runs (162 atoms): 13 to 19 s each on one H200.", "HSE06 relaxation in our DFT code, 2 runs (162 atoms): 17 to 43 s each on one H100.", "HSE06 search for a lower electronic state in our DFT code (162 atoms): 33 s on one H100.", "r²SCAN+rVV10 search for a lower electronic state in our DFT code, 3 runs (162 atoms): 74 to 110 s each on 16 vCPUs (AMD EPYC).", "screened hybrid single point in our DFT code (162 atoms): 33 s on one H200.", "screened hybrid single point with a search for a lower electronic state in our DFT code, 2 runs (162 atoms): 37 s each on one H200.", "rev-vdW-DF2 single point in our DFT code (162 atoms): 27 s on 16 vCPUs (AMD EPYC).", "rev-vdW-DF2 relaxation with a search for a lower electronic state in our DFT code, 3 runs (162 atoms): 60 to 132 s each on 16 vCPUs (AMD EPYC).", "r²SCAN+rVV10 spin–orbit single point in our DFT code (162 atoms): 14 s on one H200.", "r²SCAN+rVV10 spin–orbit single point with a search for a lower electronic state in our DFT code, 2 runs (162 atoms): 12 to 14 s each on one H200.", "HSE06 search for a lower electronic state in our DFT code, 2 runs (162 atoms): 29 to 30 s each on one H200.", "screened hybrid single point with a search for a lower electronic state in our DFT code (162 atoms): 75 s on one H100.", "r²SCAN+rVV10 spin–orbit single point with a search for a lower electronic state in our DFT code (162 atoms): 24 s on one H100."]}